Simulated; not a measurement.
{"title": "A matched pair for the selective deposition of ZrO₂: Zr(NMe₂)₄, with SiMe₃(NMe₂) as the inhibitor, on W(110) and on SiO₂", "precursor": "Zr(NMe₂)₄ [tetrakis(dimethylamido)zirconium]", "inhibitor": "SiMe₃(NMe₂) [(dimethylamino)trimethylsilane]", "co-reactant": "H₂O [water]", "series": ["Selective deposition: each precursor, after SiMe₃(NMe₂) [(dimethylamino)trimethylsilane], on two surfaces. The first is bare W(110), and the second is amorphous SiO₂ with 4.1 OH per nm²", "Selective deposition: Zr(NMe₂)₄ [tetrakis(dimethylamido)zirconium], after each inhibitor, on two surfaces. The first is bare W(110), and the second is amorphous SiO₂ with 4.1 OH per nm²"], "method": "Plane-wave PAW DFT, on periodic slabs. Learned potentials quenched any glass and proposed the poses and paths, and r²SCAN+rVV10 refined the lowest, so it gives the structures, bond lengths and charges. The other functionals' energies are single points on those structures, with hybrids only where the slab has a gap. A lower pose or path may exist, and only a few sorts of first reaction were searched. On a layer those were up to three sorts at what is left of the surface, and one attack on the inhibitor.", "known_errors": "Such calculations failed our test of whether they predict a measured selectivity. A kinetic rule, which we fixed beforehand, turned their energies into a call of growth on one surface, on the other, or with no selectivity. It was right for 22 of 50 published cases (44%), where always saying “no selectivity” is right for 25. Of the 25 selective cases it got 6 and had 3 backwards, and it called 9 of the other 25 selective. Where all the functionals agreed it was right for 19 of 38. On 24 further cases it got 11, as does that same guess. This tests the slabs, the energies and that rule together, and says nothing of any one energy's accuracy. The simpler comparisons of rates that are given here weren't tested themselves, and neither they nor the methods' agreement should be read as a forecast of whether or where a film grows. Each surface is one small, ideal patch, which is taken to stay as it is. A rate is that of the most reactive site that was found, however scarce, so a face with few such sites can seem as reactive as one with many. Steps, grain boundaries, dirt, later reactions, the precursor's decomposition in the gas and the growth of nuclei are left out, so a ratio of first steps' rates isn't a film's selectivity. This method's transition states missed our check against measurements: r²SCAN+rVV10 put 18 of 19, mostly of small molecules on silicon and metals, lower against the gas than experiments do, and was off by 0.38 eV on average (76% of their mean size, or 3.7 decades in a rate at 250 °C), and rev-vdW-DF2 by 0.30 eV (59%). A second check judged r²SCAN+rVV10's mean errors by pass marks that we fixed beforehand. Its measurements are mostly of small molecules, and its desorptions mostly of weakly bound ones, near 200 K. The 55 free-energy barriers to desorption from metals were 22% off, mostly too high, which passes, but is no better than guessing one value for all (rev-vdW-DF2 was 30% off, mostly too low, and misses). Without Au and Ag r²SCAN+rVV10's error is 32%, which would miss. The 31 on bare oxides and graphite were 18% off, which passes (rev-vdW-DF2 was 29% off, and misses). The 20 prefactors of desorption were 1.5 decades off, mostly too high, which only just passes, but is no better than guessing one value for all. The 16 free-energy barriers to a first reaction on metals were 26% off, mostly too low, which misses (rev-vdW-DF2 was 26% off, mostly too low, and misses). The 14 free-energy barriers to a layer's decomposition on metals were 51% off, mostly too high, which misses, and is no better than guessing one value for all (rev-vdW-DF2 was 50% off, and misses). The worst was four times too high, in a perfect layer that left its fragments no free site, and 3 more layers gave no value. The 10 chances that a precursor reacts at a collision were 4.2 decades off, too high in 8, which misses, and is no better than guessing one value for all (rev-vdW-DF2 was 4.0 decades off, too high in 8, and misses). About half of those references are our estimates from the dose that saturates a face, whereas the calculation is for its best site. The 12 chances that H₂ or CH₄ reacts at a collision with a metal were 1.6 decades off, too high in 12, which passes (rev-vdW-DF2 was 1.0 decades off, too high in 10, and passes). The 43 full layers' densities were 27% off, which misses. On metals the outcome was right for 42 of 43 molecules that react on heating, and 18 of 27 that leave whole, which misses. Another 5 of its slowest cases hadn't ended. No rate was checked for a precursor of Mo, Ru or Hf, on a native oxide, or for any precursor on a layer. The SiO₂ slab isn't in its lowest form. The values here count from the slab as it was prepared, unless they say otherwise.", "definitions": "Energies are electronic ones, in eV, with no zero-point term. A binding energy, a top and a reaction energy count from the surface and the molecule apart, and are negative where they lie lower. A reaction's top is its highest saddle, or what stands in for one, and its products may lie higher still. Its barrier is that top above the whole molecule's bound state, as it's given. No barrier was searched between that state and the gas or a path's start, so the desorption barrier is taken as the binding's size. A reaction's values are those of the site where its path was followed, and its product may lie lower at another. A table of the fastest reaction's rates takes each method's own fastest at each temperature. But on a layer each reaction's way in from the gas was followed too, and gives the top where it's the harder step. A layer's loss counts from the intact layer, with any co-reactant apart. It's that of one of the better-held molecules, so a weaker one may go sooner, and the last ones later. A method that has no value for it is given r²SCAN+rVV10's in the fates. Those and the uptakes are a freshly dosed layer's, before any co-reactant. A star marks what is bound to the surface, and ·H a molecule or ligand that has taken up a hydrogen.", "rates": {"about": "Rates are by transition-state theory, from each named method's energies on r²SCAN+rVV10's structures, with a value for each temperature. The spread is the range of the methods' logarithms. rev-vdW-DF2 and optB88-vdW are close kin, so their agreement shows little. Gases are ideal, with their translation, rigid rotation, symmetry number and spin. Calculated vibrations are r²SCAN+rVV10's harmonic ones, of the whole molecule and of the surface's light atoms that it engages. A small imaginary one counts as real, and any under 50 cm⁻¹ is raised to that. Estimated vibrations come from a rule of ours, which turns a gas's rigid motions into soft vibrations and is fitted to calculated ones, so their prefactors are only typical ones. On 919 calculated states, most of them outside that fit, it misses the free energy's thermal part by 12% on average (about 13-fold in a rate at 280 °C), and by far more with bulky ligands, so it's shifted to match a like calculated state where there is one. For a bulky precursor that is bonded or reacting on an insulator's layer, that shift instead comes from fits of ours to how tightly its structure is held, made on about 4,000 calculated states. With each face left out in turn, they miss those states' thermal part by 5% on average (about threefold in a rate at 250 °C). They're less sure in the most crowded states, and at a top that is no saddle. On a conductor's layer the same fits are used, and are less sure, since they were made on insulators. They're corrected there by half of their mean miss on the clean face, for that precursor or else for others. Every site is taken to cover 0.2 nm², to match the calculated one, to ignore its neighbours and to trap each molecule that strikes it while it's empty. Desorption follows from that by detailed balance. “At once” marks a constant over kT/h, about 10¹³ s⁻¹, where this theory fails and no spread is given. A reaction's rate is how fast an unreacted site is converted for good, if that were its only reaction. A product can fall back until its by-product leaves, or until a further step uses it up, which is assumed to take a second. Only the time that a site spends unreacted is counted, so a rate can exceed that step's. A reaction with no barrier, whose product lies below the bound molecule, is taken straight from the gas, with no wait as that molecule, so its rate is an upper limit. A layer's group that leaves as a molecule counts as lost only once it's in the gas. An H atom that splits off an arriving molecule on a metal is assumed not to return. The rate includes the wait for a molecule, so it can't exceed the collisions, and methods that all reach that limit may still differ on the barrier. Tunnelling, other conformers and a weakly bound molecule's free gliding are left out, so the spread isn't the whole error. These are single steps on an ideal face, and not rates of growth.", "celsius": [150, 250, 350], "pressures_Pa": {"precursor": 10, "inhibitor": 100, "co-reactant": 100}}, "surfaces": {"W(110)": {"is": "bare W(110)", "work_function_eV": {"r²SCAN+rVV10": 4.99}}, "SiO₂": {"is": "amorphous SiO₂ with 4.1 OH per nm²", "note": "This is one patch of 1.5 nm² of one glass, whose sites differ from each other and from other patches'. It has strained small rings, and hollows about 5 Å deep.", "slab's_band_edges_from_the_vacuum_eV": {"r²SCAN+rVV10": {"highest_filled": -8.15, "lowest_empty": -1.93}, "HSE06-D3(BJ)": {"highest_filled": -9.09, "lowest_empty": -1.75}}}}, "precursor_on_the_clean_surfaces": {"W(110)": {"cell": "1.13 nm², 64 atoms before the gas, 3×3 k-points and 510 eV", "whole_molecule": {"held_by": "3 bonds between its Zr and the face's W and 3 bonds between its N and the face's W", "shortest_distances_Å": {"its Zr to the face's W": 2.99, "its N to the face's W": 2.27}, "its_most_stretched_bond": "Zr–N, by 8%", "bader_charge_of_the_bound_molecule_e": -0.42, "binding_energy_eV": {"r²SCAN+rVV10": -4.17, "rev-vdW-DF2": -3.57, "optB88-vdW": -3.51, "spread": "0.66 eV (16%)"}, "vibrations": "calculated", "desorption": {"log10_prefactor_per_second_at_250_C": 24.2, "log10_rate_constant_per_second": {"r²SCAN+rVV10": [-25.2, -9.4], "rev-vdW-DF2": [-18.1, -10.0, -4.5], "optB88-vdW": [-17.4, -9.4, -4.1]}}}, "fastest_reaction_by_r²SCAN+rVV10_at_250_C": {"equation": "Zr(NMe₂)₄ → C₈H₂₃N₄Zr* + H*, by C–H scission", "doubts": ["Some of these results are doubtful; see the notes after them."], "sort": "scission of one of its C–H bonds", "bader_charge_of_the_gas's_atoms_at_its_end_e": -1.43, "reaction_energy_eV": {"r²SCAN+rVV10": -5.18, "rev-vdW-DF2": -4.41, "optB88-vdW": -4.19, "spread": "0.99 eV (19%)"}, "vibrations": "calculated", "log10_prefactor_per_second_at_250_C": 13.2, "notes_on_the_results": {"doubts": ["Its reaction energy is that of a lower form of the product, to which no way was calculated."]}}, "other_reactions": [{"equation": "Zr(NMe₂)₄ → Zr(NMe₂)₃* + NMe₂*", "doubts": ["Some of these results are doubtful; see the notes after them."], "r²SCAN+rVV10": {"reaction_energy_eV": -4.42}, "notes_on_the_results": {"doubts": ["At 250 °C its product mostly falls back.", "One of its bonds parts where no saddle was located, so its saddle is that of another stage.", "On its path the molecule comes near its periodic image, so the values include that contact."]}}]}}, "inhibitor_on_the_clean_surfaces": {"W(110)": {"cell": "1.13 nm², 64 atoms before the gas, 3×3 k-points and 510 eV", "whole_molecule": {"held_by": "1 bond between its N and the face's W", "shortest_distances_Å": {"its N to the face's W": 2.41}, "its_most_stretched_bond": "Si–N, by 6%", "bader_charge_of_the_bound_molecule_e": -0.08, "binding_energy_eV": {"r²SCAN+rVV10": -1.38, "rev-vdW-DF2": -1.11, "optB88-vdW": -1.14, "spread": "0.27 eV (20%)"}, "vibrations": "calculated", "desorption": {"log10_prefactor_per_second_at_250_C": 19.1, "log10_rate_constant_per_second": {"r²SCAN+rVV10": [3.1, 6.2, 8.3], "rev-vdW-DF2": [6.4, 8.8, 10.5], "optB88-vdW": [6.1, 8.6, 10.2], "spread": [3.3, 2.6, 2.2]}}}, "fastest_reaction_by_r²SCAN+rVV10_at_250_C": {"equation": "SiMe₃(NMe₂) → C₅H₁₄NSi* + H*, by C–H scission", "doubts": ["Some of these results are doubtful; see the notes after them."], "sort": "scission of one of its C–H bonds", "lengths_at_its_top_Å": {"C–H, parting": 1.39}, "bader_charge_of_the_gas's_atoms_at_its_end_e": -1.13, "reaction_energy_eV": {"r²SCAN+rVV10": -2.61, "rev-vdW-DF2": -2.16, "optB88-vdW": -2.03, "spread": "0.58 eV (22%)"}, "vibrations": "calculated", "log10_prefactor_per_second_at_250_C": 12.1, "notes_on_the_results": {"doubts": ["Its reaction energy is that of a lower form of the product, to which no way was calculated."]}}, "other_reactions": [{"equation": "SiMe₃(NMe₂) → SiMe₃* + NMe₂*", "doubts": ["Some of these results are doubtful; see the notes after them."], "r²SCAN+rVV10": {"reaction_energy_eV": -2.57}, "notes_on_the_results": {"doubts": ["No path was found.", "On its path the molecule comes near its periodic image, so the values include that contact."]}}]}, "SiO₂": {"cell": "1.45 nm², 101 atoms before the gas, 1×1 k-points and 540 eV", "whole_molecule": {"held_by": "1 hydrogen bond between its N and the face's H", "shortest_distances_Å": {"its N to the face's H": 1.61}, "its_most_stretched_bond": "Si–N, by 3%", "bader_charge_of_the_bound_molecule_e": 0.12, "binding_energy_eV": {"r²SCAN+rVV10": -1.08, "rev-vdW-DF2": -1.06, "optB88-vdW": -1.3, "HSE06-D3(BJ)": -1.18, "ωB97M-V": -1.06, "spread": "0.24 eV (22%)"}, "vibrations": "calculated", "desorption": {"log10_prefactor_per_second_at_250_C": 18.4, "log10_rate_constant_per_second": {"r²SCAN+rVV10": [6.5, 8.8, 10.3], "rev-vdW-DF2": [6.8, 9.0, 10.5], "optB88-vdW": [4.0, 6.7, 8.6], "HSE06-D3(BJ)": [5.4, 7.9, 9.6], "ωB97M-V": [6.9, 9.1, 10.6], "spread": [2.9, 2.4, 2.0]}}}, "fastest_reaction_by_r²SCAN+rVV10_at_250_C": {"equation": "O–H* + SiMe₃(NMe₂) → O–SiMe₃* + HNMe₂", "doubts": ["Some of these results are doubtful; see the notes after them."], "sort": "exchange of its NMe₂ with the face's O–H", "lengths_at_its_top_Å": {"O–H, parting": 2.16, "H–N, forming": 1.02, "Si–O, forming": 1.93}, "reaction_energy_with_the_by_product_in_the_gas_eV": {"r²SCAN+rVV10": -0.99, "rev-vdW-DF2": -0.92, "optB88-vdW": -1.02, "HSE06-D3(BJ)": -1.01, "ωB97M-V": -1.0, "spread": "0.10 eV (10%)"}, "desorption_barrier_of_the_by_product_eV": {"r²SCAN+rVV10": 0.51, "rev-vdW-DF2": 0.47, "optB88-vdW": 0.66, "HSE06-D3(BJ)": 0.54, "ωB97M-V": 0.54, "spread": "0.19 eV (37%)"}, "vibrations": "calculated", "log10_prefactor_per_second_at_250_C": 12.1, "notes_on_the_results": {"doubts": ["An approximate top stands in for its transition state, so its rate is rough.", "Its top is a saddle that a separate search of ours found, and wasn't converged again here."]}}}}, "inhibitor_layers": {"W(110)": {"form": "a layer of SiC₅H₁₄N from SiMe₃(NMe₂), held by C–W and N–W bonds (SiMe₃(NMe₂) → SiC₅H₁₄N* + ½ H₂)", "molecules_in_the_cell": 3, "molecules_per_nm2": 2.0, "height_Å": 5.4, "bonds_to_the_face": {"Si–W": {"for_each_molecule": 0.3, "mean_Å": 3.18}, "C–W": {"for_each_molecule": 2.3, "mean_Å": 2.36}, "N–W": {"for_each_molecule": 1.0, "mean_Å": 2.4}}, "share_of_the_face_hidden_from_above": 0.84, "widest_opening_from_above_Å": 1.4, "widest_opening_with_one_missing_Å": 7.0, "energy_of_adding_the_first_eV": {"r²SCAN+rVV10": -1.63, "rev-vdW-DF2": -1.39, "optB88-vdW": -1.34, "spread": "0.29 eV (18%)"}, "loss_by_heat": {"equation": "C₅H₁₄NSi* → CH₂* + C₄H₁₂NSi*", "doubts": ["Only the scission of one of each molecule's Si–C bonds was searched. Its other bonds may part far sooner.", "Some of these results are doubtful; see the notes after them."], "reaction_energy_eV": {"r²SCAN+rVV10": -0.3, "rev-vdW-DF2": -0.24, "optB88-vdW": -0.12, "spread": "0.18 eV (60%)"}, "vibrations": "calculated and estimated", "log10_rate_of_crossing_its_top_per_molecule_per_second": {"r²SCAN+rVV10": [10.7, 11.0, 11.3], "rev-vdW-DF2": [10.5, 10.9, 11.1], "optB88-vdW": [9.7, 10.2, 10.6], "spread": [1.0, 0.8, 0.7]}, "notes_on_the_results": {"doubts": ["By r²SCAN+rVV10 at 250 °C its product mostly falls back, so its rate of crossing is an upper limit on its decomposing by this path.", "In C₅H₁₄NSi* → CH₂* + C₄H₁₂NSi* nothing was followed to the gas. Its products lie where the path ended, which may be far above their lowest places. So the molecule may decompose nearly as fast as it crosses that top."]}}, "loss_by_H₂O": {"equation": "C₅H₁₄NSi* + H₂O → SiMe₃(NMe₂) + OH*", "doubts": ["Some of these results are doubtful; see the notes after them."], "reaction_energy_with_the_by_product_in_the_gas_eV": {"r²SCAN+rVV10": 0.43, "rev-vdW-DF2": 0.32, "optB88-vdW": 0.3, "spread": "0.13 eV (30%)"}, "the_same_with_the_product_settled_to_a_lower_form_which_the_rates_do_not_use_eV": {"r²SCAN+rVV10": 0.1, "rev-vdW-DF2": 0.02, "optB88-vdW": 0.02, "spread": "0.08 eV (80%)"}, "vibrations": "calculated", "log10_rate_per_molecule_per_second": {"r²SCAN+rVV10": [-1.4, -0.8, -0.4], "rev-vdW-DF2": [-1.6, -1.0, -0.5], "optB88-vdW": [-0.6, -0.1, 0.2], "spread": [1.0, 0.9, 0.7]}, "notes_on_the_results": {"doubts": ["The layer is crowded, in that its weakest molecule gains 0.3 eV less than a lone one in r²SCAN+rVV10. Any one molecule's loss can relieve that, so a fast loss may only thin the layer."]}}}, "SiO₂": {"form": "a layer of SiC₃H₉ from SiMe₃(NMe₂), held by Si–O bonds, in place of some of the face's H (SiMe₃(NMe₂) + H* → SiC₃H₉* + C₂H₇N)", "molecules_in_the_cell": 4, "molecules_per_nm2": 2.8, "height_Å": 3.1, "bonds_to_the_face": {"Si–O": {"for_each_molecule": 1.0, "mean_Å": 1.67}}, "share_of_the_face_hidden_from_above": 0.79, "widest_opening_from_above_Å": 3.2, "widest_opening_with_one_missing_Å": 5.1, "face's_protons_left_in_the_cell": {"O–H": 2}, "energy_of_adding_the_first_eV": {"r²SCAN+rVV10": -1.06, "optB88-vdW": -1.11, "HSE06-D3(BJ)": -1.12, "ωB97M-V": -1.06}, "loss_by_heat": {"equation": "C₃H₉OSi* + H* → C₃H₁₀OSi", "doubts": ["Some of these results are doubtful; see the notes after them."], "reaction_energy_with_the_by_product_in_the_gas_eV": {"r²SCAN+rVV10": 2.16, "rev-vdW-DF2": 1.95, "optB88-vdW": 2.21, "HSE06-D3(BJ)": 2.31, "ωB97M-V": 2.17, "spread": "0.36 eV (17%)"}, "vibrations": "calculated and estimated", "log10_rate_per_molecule_per_second": {"r²SCAN+rVV10": [-5.6, -1.4, 1.1], "rev-vdW-DF2": [-3.7, -0.4, 1.9], "optB88-vdW": [-6.0, -1.5, 1.2], "HSE06-D3(BJ)": [-7.2, -2.5, 0.2], "ωB97M-V": [-5.7, -1.7, 0.8], "spread": [3.5, 2.1, 1.7]}, "notes_on_the_results": {"doubts": ["Its top has no imaginary vibration among the atoms that were moved, so it's very flat, or needs more of the face to move.", "A path with a saddle 0.28 eV lower was passed over, for its poorer product or its other stages.", "The step C₃H₉OSi* + H* → C₃H₁₀OSi uses up a cell's 2 remaining acidic H, so by itself it can take at most 2 of its 4 molecules, and only thins the layer.", "The layer is crowded, in that its weakest molecule gains 0.4 eV less than a lone one in r²SCAN+rVV10. Any one molecule's loss can relieve that, so a fast loss may only thin the layer."]}}, "loss_by_H₂O": {"equation": "C₃H₉Si* + H₂O → C₃H₁₀OSi + H*", "doubts": ["Some of these results are doubtful; see the notes after them."], "reaction_energy_with_the_by_product_in_the_gas_eV": {"rev-vdW-DF2": 0.29, "optB88-vdW": 0.51, "HSE06-D3(BJ)": 0.46, "ωB97M-V": 0.45}, "vibrations": "calculated", "log10_rate_per_molecule_per_second": {"rev-vdW-DF2": [-12.5, -9.8], "HSE06-D3(BJ)": [-14.0, -11.0, -9.0], "ωB97M-V": [-13.4, -10.5, -8.6]}, "notes_on_the_results": {"doubts": ["The layer is crowded, in that its weakest molecule gains 0.4 eV less than a lone one in r²SCAN+rVV10. Any one molecule's loss can relieve that, so a fast loss may only thin the layer."]}}}}, "precursor_on_a_full_layer": {"W(110)": {"note": "These take the layer as given, though r²SCAN+rVV10 doesn't show it to stay at 150 or 250 or 350 °C.", "whole_molecule": {"held_by": "no bond or hydrogen bond, going by distances", "shortest_distances_Å": {"its Zr to an inhibitor's H": 3.25}, "height_of_its_Zr_above_the_undisturbed_layer's_highest_heavy_atom_Å": 2.4, "bader_charge_of_the_bound_molecule_e": 0.0, "binding_energy_eV": {"r²SCAN+rVV10": -0.7, "rev-vdW-DF2": -0.58, "optB88-vdW": -0.9, "spread": "0.32 eV (46%)"}, "vibrations": "estimated", "desorption": {"log10_rate_constant_per_second": {"r²SCAN+rVV10": [12.0, "at once", "at once"], "rev-vdW-DF2": ["at once", "at once", "at once"], "optB88-vdW": [9.6, 11.4, 12.6]}}}, "fastest_reaction_by_r²SCAN+rVV10_at_250_C": {"equation": "Zr(NMe₂)₄ → C₈H₂₃N₄Zr* + H*, by C–H scission", "doubts": ["Some of these results are doubtful; see the notes after them."], "sort": "scission of one of its C–H bonds", "lengths_at_its_top_Å": {"C–H, parting": 1.67}, "vibrations": "estimated", "log10_prefactor_per_second_at_250_C": 10.4, "notes_on_the_results": {"doubts": ["By r²SCAN+rVV10 at 250 °C its H could return within a second, so its rate holds only if that H is carried off.", "Its saddle wasn't followed down to the reactants and the products.", "Its product has a ZrC₈H₂₃N₄ with no bond to the face or the layer. Whether that would stay wasn't calculated.", "The search moved inhibitors by up to 2.6 Å across the face, and the energies include that. No barrier to those moves was calculated, so the layer may block more than this shows."]}}, "other_reactions": [{"equation": "Zr(NMe₂)₄ → Zr(NMe₂)₃* + NMe₂*, where the product has changes beyond this equation (1 C–H bond parted)", "doubts": ["Some of these results are doubtful; see the notes after them."], "notes_on_the_results": {"doubts": ["At 250 °C its product mostly falls back.", "The search moved inhibitors by up to 2.7 Å across the face, and the energies include that. No barrier to those moves was calculated, so the layer may block more than this shows.", "Other bonds changed too, or an inhibitor was pushed up, and the energies include that."]}}, {"equation": "[C₅H₁₄NSi]* + Zr(NMe₂)₄ → NMe₂* + [C₅H₁₄NSi]Zr(NMe₂)₃*, where the inhibitor's group is in square brackets"}]}, "SiO₂": {"note": "These take the layer as given, though r²SCAN+rVV10 doesn't show it to stay at 350 °C.", "cell": "1.45 nm², with 149 atoms in the slab and its layer, 1×1 k-points and a cutoff of 540 eV", "whole_molecule": {"held_by": "no bond or hydrogen bond, going by distances", "shortest_distances_Å": {"its H to an inhibitor's H": 2.18}, "height_of_its_Zr_above_the_undisturbed_layer's_highest_heavy_atom_Å": 1.8, "bader_charge_of_the_bound_molecule_e": 0.02, "binding_energy_eV": {"rev-vdW-DF2": -0.61, "optB88-vdW": -1.01, "HSE06-D3(BJ)": -0.77, "ωB97M-V": -0.88}, "vibrations": "estimated", "desorption": {"log10_prefactor_per_second_at_250_C": 19.0, "log10_rate_constant_per_second": {"r²SCAN+rVV10": [11.5, 12.9, "at once"], "rev-vdW-DF2": ["at once", "at once", "at once"], "optB88-vdW": [8.3, 10.4, 11.7], "HSE06-D3(BJ)": [11.2, "at once"], "ωB97M-V": [9.8, 11.6]}}}, "fastest_reaction_by_r²SCAN+rVV10_at_250_C": {"equation": "O–H* + Zr(NMe₂)₄ → O–Zr(NMe₂)₃* + HNMe₂", "sort": "exchange of its NMe₂ with the face's O–H", "lengths_at_its_top_Å": {"O–H, parting": 1.11, "H–N, forming": 1.38, "Zr–O, forming": 3.95}, "reaction_energy_with_the_by_product_in_the_gas_eV": {"r²SCAN+rVV10": 0.12, "rev-vdW-DF2": 0.46, "optB88-vdW": 0.12, "HSE06-D3(BJ)": 0.24, "ωB97M-V": -0.08, "spread": "0.54 eV (450%)"}, "vibrations": "calculated and estimated", "log10_prefactor_per_second_at_250_C": 8.7}, "other_reactions": [{"equation": "O–[C₃H₉Si]* + Zr(NMe₂)₄ → O–Zr(NMe₂)₃* + [C₃H₉Si]NMe₂, where the inhibitor's group is in square brackets", "r²SCAN+rVV10": {"reaction_energy_with_the_by_product_in_the_gas_eV": -0.57}}]}}, "precursor_on_a_layer_with_one_molecule_missing": {"W(110)": {"note": "These take the layer as given, though r²SCAN+rVV10 doesn't show it to stay at 150 or 250 or 350 °C.", "not_searched": ["No further reaction was searched, since in the learned potential the precursor reacts freely with the face itself."], "whole_molecule": {"held_by": "bonding of its Zr to the face's W and bonding of its N to the face's W", "shortest_distances_Å": {"its Zr to the face's W": 2.82, "its N to the face's W": 2.22}, "height_of_its_Zr_above_the_undisturbed_layer's_highest_heavy_atom_Å": -2.2, "bader_charge_of_the_bound_molecule_e": -0.59, "binding_energy_eV": {"r²SCAN+rVV10": -2.33, "rev-vdW-DF2": -1.8, "optB88-vdW": -1.88, "spread": "0.53 eV (23%)"}, "vibrations": "estimated", "desorption": {"log10_prefactor_per_second_at_250_C": 26.0, "log10_rate_constant_per_second": {"r²SCAN+rVV10": [-1.0, 4.2, 7.6], "rev-vdW-DF2": [5.3, 9.3, 12.0], "optB88-vdW": [4.3, 8.5, 11.3], "spread": [6.3, 5.1, 4.4]}}}, "fastest_reaction_by_r²SCAN+rVV10_at_250_C": {"equation": "Zr(NMe₂)₄ → C₈H₂₃N₄Zr* + H*, by C–H scission", "doubts": ["Some of these results are doubtful; see the notes after them."], "sort": "scission of one of its C–H bonds", "lengths_at_its_top_Å": {"C–H, parting": 1.43}, "reaction_energy_eV": {"r²SCAN+rVV10": -3.17, "rev-vdW-DF2": -2.5, "optB88-vdW": -2.45, "spread": "0.72 eV (23%)"}, "vibrations": "estimated", "log10_prefactor_per_second_at_250_C": 13.3, "notes_on_the_results": {"doubts": ["Other bonds changed too, or an inhibitor was pushed up, and the energies include that."]}}}, "SiO₂": {"note": "These take the layer as given, though r²SCAN+rVV10 doesn't show it to stay at 350 °C.", "cell": "1.45 nm², with 137 atoms in the slab and its layer, 1×1 k-points and a cutoff of 540 eV", "whole_molecule": {"held_by": "no bond or hydrogen bond, going by distances", "shortest_distances_Å": {"its H to the face's Si": 2.93}, "height_of_its_Zr_above_the_undisturbed_layer's_highest_heavy_atom_Å": 1.9, "bader_charge_of_the_bound_molecule_e": 0.02, "binding_energy_eV": {"r²SCAN+rVV10": -0.77, "rev-vdW-DF2": -0.69, "optB88-vdW": -1.04, "HSE06-D3(BJ)": -0.84, "ωB97M-V": -0.85, "spread": "0.35 eV (45%)"}, "vibrations": "estimated", "desorption": {"log10_prefactor_per_second_at_250_C": 19.0, "log10_rate_constant_per_second": {"r²SCAN+rVV10": [11.1, 12.6, "at once"], "rev-vdW-DF2": [12.1, "at once", "at once"], "optB88-vdW": [7.9, 10.0, 11.4], "HSE06-D3(BJ)": [10.2, 11.9, 13.1], "ωB97M-V": [10.2, 11.9, 13.0], "spread": [4.2, null, null]}}}, "other_reactions": [{"equation": "O–[C₃H₉Si]* + Zr(NMe₂)₄ → O–Zr(NMe₂)₃* + [C₃H₉Si]NMe₂, where the inhibitor's group is in square brackets"}]}}, "comparison": {"about": "These are calculated steps on ideal slabs, and no forecast of whether or where a film grows, even where the methods agree. A rule that we built on such steps called 22 of 50 published cases of selective deposition rightly (44%), where always saying “no selectivity” gets 25. What follows comes from the same states as the rates above. The precursor's uptake is how often an empty site gains it for at least a second. Where the bound molecule stays that long, every collision is assumed to count, less any that a calculated saddle before that state turns back. Otherwise it's the collisions times the chance of its likeliest reaction that leaves its central atom there. It has a range where a product can fall back or carry that atom off, or where the whole molecule, if it ignored its neighbours, would fill most sites but leaves within a second, as the further step that uses that state up takes a second or no time. Where r²SCAN+rVV10 has a by-product leave within that second, its calculated exit is the further step, and gives no range. By our own criterion the inhibitor stays where a lone molecule takes the layer's form within 100 s at 100 Pa, and then can't return to the gas within a second. A form that loses an H to a metal, or an acidic one to a bare metallic nitride's N or a metal's adsorbed O (whose hop to the metal is assumed), stays instead unless it's over 0.2 eV uphill in free energy, with that H adsorbed or gone as H₂ at 0.1 Pa, and always where we lack the H's energy. The layer is then taken to be complete, unless heat removes one of its molecules, or takes one over the top of a scission on a metal (other than a β hydrogen's), within a second, which may only thin it, and the precursor then has no rate. Nor has it where a form that wouldn't last crosses such a top, or loses one of two fragments other than H, sooner than it returns to the gas. Otherwise, where no form stays the surface is taken to be clean, though a few molecules may still break there, and where only another form does, whose layer wasn't calculated, the precursor has no rate. A layer is full by our own cut-off on what a further molecule gains, and a missing molecule's site is as it was before the inhibitor came. Further bonds, cross-links and reactions of a molecule's leftover ligands are left out, and only a few sorts of loss were searched. A form that has given off a by-product is assumed not to return, though on a hydroxylated oxide it might, by taking a neighbouring OH's proton.", "the_inhibitor's_fate": {"W(110)": {"note": "These leave out a possible way of decomposing, which wasn't searched.", "r²SCAN+rVV10": ["thins or decomposes", "thins or decomposes", "thins or decomposes"], "rev-vdW-DF2": ["thins or decomposes", "thins or decomposes", "thins or decomposes"], "optB88-vdW": ["thins or decomposes", "thins or decomposes", "thins or decomposes"]}, "SiO₂": {"r²SCAN+rVV10": ["stays", "stays", "is thinned by heat"], "rev-vdW-DF2": ["stays", "stays", "is thinned by heat"], "optB88-vdW": ["stays", "stays", "is thinned by heat"], "HSE06-D3(BJ)": ["stays", "stays", "is thinned by heat"], "ωB97M-V": ["stays", "stays", "is thinned by heat"]}}, "log10_of_the_precursor's_uptake_on_W(110)_over_that_on_SiO₂": {"without the inhibitor": {"r²SCAN+rVV10": [0.0, 0.0, 0.0], "rev-vdW-DF2": [0.0, 0.0, 0.0], "optB88-vdW": [0.0, 0.0, 0.0], "spread": [0.0, 0.0, 0.0]}}, "at_250_C": {"the inhibitor": "By r²SCAN+rVV10, on W(110) the inhibitor thins or decomposes, and on SiO₂ it stays. On W(110) heat breaks up a better-held molecule of the layer in very roughly 10^-11 s (C₅H₁₄NSi* → CH₂* + C₄H₁₂NSi*, -0.3 eV), though its fragments may rejoin. What that leaves can differ from the calculated gap. On W(110) H₂O removes a better-held molecule of the layer in about 10^1 s (C₅H₁₄NSi* + H₂O → SiMe₃(NMe₂) + OH*, +0.4 eV), which may only thin it, as it's crowded. What that leaves can differ from the calculated gap. On SiO₂ the inhibitor's own barrier is rough, as its top is no saddle. On SiO₂ heat removes a better-held molecule of the layer in very roughly 10^1 s (C₃H₉OSi* + H* → C₃H₁₀OSi, +2.2 eV), but that uses up the acidic H, and so only thins it. What that leaves can differ from the calculated gap. On SiO₂ one more molecule would still lower the free energy, by about 0.5 eV. On SiO₂ our full layer is denser than most measured trimethylsilyl layers on silica, so a real one may block far less.", "without the inhibitor": "By r²SCAN+rVV10, on W(110) the precursor binds by 4.2 eV and stays, and is assumed to be taken up at every collision, which is an upper limit, as any barrier on its way in is left out. On SiO₂ the precursor is taken up by reacting (O–H* + Zr(NMe₂)₄ → O–Zr(NMe₂)₃* + HNMe₂, with further changes of bonds), at about 10^4 s⁻¹. On SiO₂ DFT didn't search for a barrier on the way to that path's start, so the rate may be too high. Its calculated uptake is within tenfold on the two by all 3 methods. It's over 1 s⁻¹ on both by all 3 methods."}}, "run_times": {"about": "Measured hours of all the calculations that this pair draws on, most of which other records share. A card is a GPU.", "programs": ["dft", "dft", "PET-MAD-S 1.6.0", "simple-dftd3 1.7"], "r²SCAN+rVV10": {"core_hours": 1913.8}, "rev-vdW-DF2": {"core_hours": 138.69}, "optB88-vdW": {"core_hours": 149.89}, "HSE06-D3(BJ)": {"core_hours": 48.95, "card_hours": 0.13}, "ωB97M-V": {"core_hours": 73.32, "card_hours": 0.24}, "searches, and other runs": {"core_hours": 555.59, "card_hours": 0.26}}}